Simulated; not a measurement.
{"formula": "VCuSn2", "space_group": "P4/nmm", "property": "Mössbauer parameters", "of": {"nucleus": "119Sn"}, "method": {"name": "r²SCAN", "program": "dft", "known_error": "In our tests its isomer shifts missed 27 measured ones by 0.12 mm/s on average, and its splittings were typically a quarter off, and too large for tin(II)."}, "notes": ["The parameters are for atoms at rest. Velocities are for the γ ray of 23.87 keV. The splitting has the sign of eQVzz, for the excited level's tabulated quadrupole moment Q of −132 mb (Stone, IAEA, INDC(NDS)-0833, 2021). A site's number counts its element's sites in the structure's order.", "The hyperfine field rests on the calculated magnetic order, leaves out its orbital and dipolar parts, and isn't given as a value. At Sb in Pd₂MnSb it was 15% too large (Phys. Rev. C 13, OSTI 7362589).", "The isomer shift is against CaSnO₃ or SnO₂, from the density at the nucleus by a straight line that is fitted to the measured shifts of 27 sites. How well it ranks similar crystals hasn't been tested.", "Spin–orbit coupling is left out, which can move the gradients at and beside Sn. In our tests it moved some heavy elements' by next to nothing, and Bi's in Bi₂Se₃ by over half.", "The gradients are those of the magnetic state, whose order, uneven filling of the orbitals or slight distortion can give a site a gradient or an asymmetry that the structure's symmetry forbids.", "The remaining notes are on the crystal's structure and ground state.", "r²SCAN puts grey tin, the reference for Sn, about 0.1 eV per atom too far below white tin, the metal (against the real difference in Mehl et al., arXiv:2010.07168). So a metal's formation energy can be about 0.1 eV too high for each Sn atom, as our fit to measured intermetallics also finds, with a wide scatter. That changes its energy above the hull only where elemental Sn is a competing phase.", "r²SCAN can give a metal moments that are too large, or that the real one lacks, and can choose the wrong order."], "caution": "The crystal's structure or ground state is in some doubt; see the notes after the results.", "values": {"sites": {"Sn1": {"isomer_shift_mm_per_s": 2.06, "quadrupole_splitting_mm_per_s": 0.45, "Vzz_1e21_V_per_m2": -5.13, "asymmetry": 0.56, "Vzz_axis": "at 90° to its shortest bond (to Sn)", "contact_hyperfine_field_T": null}, "Sn2": {"isomer_shift_mm_per_s": 1.9, "quadrupole_splitting_mm_per_s": -1.07, "Vzz_1e21_V_per_m2": 12.9, "asymmetry": 0.12, "Vzz_axis": "at 59° to its shortest bond (to Cu)", "contact_hyperfine_field_T": null}}, "mean_isomer_shift_mm_per_s": 1.98}, "structure": {"origin_choice": 2, "cell": {"a": 4.121, "c": 8.777}, "sites": [["V", "2c", 0.25, 0.25, 0.2533], ["Cu", "2a", 0.75, 0.25, 0], ["Sn", "2b", 0.75, 0.25, 0.5], ["Sn", "2c", 0.25, 0.25, 0.8174]], "relaxed_in": "r²SCAN", "starting_structure": "a guess, made by putting other elements into a structure that a learned potential had relaxed, and scaling its cell"}, "ground_state": {"method": "r²SCAN", "program": "dft", "energy_above_hull_meV_per_atom": 178, "magnetic_order": "antiferromagnetic"}, "notes_on_the_results": {"notes": ["At Sn1 the calculation gives a contact hyperfine field of size 32.6 T.", "At Sn2 the calculation gives a contact hyperfine field of size 3.2 T.", "By Löwdin's projections, Sn1's valence shell holds 1.43 s and 2.74 p electrons, of which the p orbital along the axis of Vzz holds 1.01 electrons, and the two across it 0.87 each on average; Sn2's valence shell holds 1.54 s and 3.15 p electrons, of which the p orbital along the axis of Vzz holds 0.94 electrons, and the two across it 1.10 each on average. These counts move charge from anions to cations, so they compare only between sites with like neighbours, and to about 0.03 electron. In our tests an imbalance of under 0.2 electron followed the gradient poorly. In a few test crystals an s electron was worth about +3.6 mm/s of shift, and a p electron −0.4.", "The remaining notes are on the crystal's structure and ground state.", "In its magnetic order, a distortion strains the crystal by up to 2.2% and shifts atoms by up to 0.09 Å, which is averaged out in the structure that is given."]}, "run_times": {"this_property": ["r²SCAN single point with electric field gradients, 2 runs (16 atoms, spin-polarised): 31 s (300 k-points) and 73 s (660 k-points) on 16 vCPUs (AMD EPYC).", "r²SCAN single point (16 atoms, 288 k-points, spin-polarised): 57 s on 16 vCPUs (AMD EPYC).", "Together these used 43 vCPU-minutes."]}}